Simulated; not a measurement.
{"formula": "Cs3LaAc2O6", "space_group": "C2/m", "property": "Bader charges", "method": {"name": "r²SCAN, with Bader's analysis of the density", "program": "our DFT code", "known_error": "In our tests on over 100 crystals, our DFT code's and VASP's mean charges of an element differed by 0.01 e in the median, and by about 0.3 e at most, in perchlorates, where our DFT code's match a calculation with all the electrons."}, "notes": ["A Bader charge is not an oxidation state: in a salt it's usually smaller, and in an alloy it also counts how the atoms share the space.", "Our own script averages the atoms' charges, and gives any maximum of the density on a bond between two like atoms of a non-metal or metalloid to those atoms.", "The values leave out spin–orbit coupling.", "The remaining notes are on the crystal's structure and ground state.", "The gap in r²SCAN is typically 20 to 30% too narrow, by our tests.", "With spin–orbit coupling a gap in r²SCAN is usually too narrow, so it needn't be nearer the real one than the gap without."], "structure": {"cell": {"a": 6.681, "b": 11.571, "c": 7.281, "beta": 107.8}, "sites": [["Cs", "2a", 0, 0, 0], ["Cs", "4g", 0, 0.3347, 0], ["La", "2d", 0, 0.5, 0.5], ["Ac", "4h", 0, 0.1667, 0.5], ["O", "4i", 0.2324, 0, 0.6739], ["O", "8j", 0.2206, 0.3372, 0.6736]], "relaxed_in": "r²SCAN", "starting_structure": "a calculated one from the Alexandria database"}, "values": {"mean_charges_e": {"Cs": 0.79, "La": 2.06, "Ac": 2.18, "O": -1.46}, "mean_basin_volumes_Å3": {"Cs": 32.8, "La": 19.7, "Ac": 22.8, "O": 17.3}}, "ground_state": {"method": "r²SCAN", "program": "our DFT code", "energy_above_hull_meV_per_atom": 6, "magnetic_order": "none"}, "run_times": {"this_property": ["Our DFT code, r²SCAN single point with Bader charges (12 atoms, 180 k-points): 78 s on 4 vCPUs (Intel Xeon)."]}}